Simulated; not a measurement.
{"formula": "Hf2NbAl", "space_group": "P4/mmm", "property": "Bader charges", "method": {"name": "r²SCAN, with Bader's analysis of the density", "program": "our DFT code", "known_error": "In our tests on over 100 crystals, our DFT code's and VASP's mean charges of an element differed by 0.01 e in the median, and by about 0.3 e at most, in perchlorates, where our DFT code's match a calculation with all the electrons."}, "notes": ["A Bader charge is not an oxidation state: in a salt it's usually smaller, and in an alloy it also counts how the atoms share the space.", "Our own script averages the atoms' charges, and gives any maximum of the density on a bond between two like atoms of a non-metal or metalloid to those atoms.", "Electrons between the atoms, as in an electride, count as an atom's unless the density has a maximum there.", "The values leave out spin–orbit coupling.", "The remaining notes are on the crystal's structure and ground state.", "r²SCAN can give a metal moments that are too large, or that the real one lacks, and can choose the wrong order."], "caution": "The crystal's structure or ground state is in some doubt; see the notes after the results.", "values": {"mean_charges_e": {"Hf": 0.68, "Nb": -0.55, "Al": -0.81}, "mean_basin_volumes_Å3": {"Hf": 17.7, "Nb": 21.9, "Al": 20.0}}, "structure": {"cell": {"a": 4.435, "c": 3.93}, "sites": [["Hf", "2e", 0, 0.5, 0.5], ["Nb", "1a", 0, 0, 0], ["Al", "1c", 0.5, 0.5, 0]], "relaxed_in": "r²SCAN", "starting_structure": "a calculated one from the Alexandria database"}, "ground_state": {"method": "r²SCAN", "program": "our DFT code", "energy_above_hull_meV_per_atom": 46, "magnetic_order": "antiferromagnetic"}, "notes_on_the_results": {"notes": ["The remaining notes are on the crystal's structure and ground state.", "Another structure of this formula, one built by analogy with a form of Ti₂NbAl, in space group Cmcm, lies 21 meV per atom below the crystal.", "In its magnetic order, a distortion strains the crystal by up to 0.5%, which is averaged out in the structure that is given."]}, "run_times": {"this_property": ["Our DFT code, r²SCAN single point with Bader charges (8 atoms, 1,458 k-points, spin-polarised): 1.9 min on 16 vCPUs (Intel Xeon)."]}}